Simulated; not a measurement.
{"formula": "Mg2NiCu5", "space_group": "P4/mmm", "property": "orbital make-up of the electronic states", "method": {"name": "r²SCAN, with Löwdin's projections of the states", "program": "our DFT code", "known_error": "In our tests on 61 crystals, our DFT code and VASP agreed within 0.05 eV on a centre and 1 point on a share nine times in ten, but another choice of orbitals often changes a share by 10 to 60% of itself, and typically moves a centre by 0.1 eV, or by 0.3 for an early metal's d and 0.7 for a metal's p."}, "notes": ["Our DFT code projects the states on free atoms' orbitals, made orthogonal by Löwdin's method, and our own script averages over energy, so counts and shares are approximate.", "A shell's centre is the mean energy of the middle 80% of its filled states, over all its element's atoms, and its marks are the means around their 10% and 90% points. Its count includes its share of the bonds, so a formally empty shell has one too.", "Energies are from the Fermi level, and states are counted down to −12 eV. A shell may have gaps between its marks, so its centre is a mean and needn't be a level. Weight in a distant band can pull a mark far out, and the centre too.", "Densities of states are of both spins, and are converged to about 5%, except beside narrow peaks and in dips. Those at the Fermi level are averaged over about 0.1 eV, so beside a steep edge they take in its tail."], "caution": "Some of these results are doubtful; see the notes after them.", "structure": {"cell": {"a": 3.705, "c": 7.399}, "sites": [["Mg", "1a", 0, 0, 0], ["Mg", "1d", 0.5, 0.5, 0.5], ["Ni", "1b", 0, 0, 0.5], ["Cu", "1c", 0.5, 0.5, 0], ["Cu", "4i", 0, 0.5, 0.2528]], "relaxed_in": "r²SCAN", "starting_structure": "a calculated one from the Open Quantum Materials Database"}, "values": {"filled_shells": {"Ni 3d": {"electrons_per_atom": 9.1, "centre_eV": -1.39, "lower_mark_eV": -3.2, "upper_mark_eV": -0.7}, "Cu 3d": {"electrons_per_atom": 9.8, "centre_eV": -3.13, "lower_mark_eV": -4.2, "upper_mark_eV": -2.0}}, "states_at_the_fermi_level_per_eV_per_atom": 0.37, "mean_states_per_eV_per_atom_in_ranges_from_the_fermi_level": {"−1.5 to 0 eV": 0.95, "−0.3 to 0 eV": 0.41, "0 to 0.3 eV": 0.36, "0 to 1.5 eV": 0.3}, "shares_at_the_fermi_level_percent": {"Ni 3d": 24, "Cu 3d": 15, "the rest": 61}, "states_at_the_fermi_level_per_eV_per_atom_of_its_element": {"Ni 3d": 0.69, "Cu 3d": 0.088}}, "ground_state": {"method": "r²SCAN", "program": "our DFT code", "energy_above_hull_meV_per_atom": 80, "magnetic_order": "none"}, "notes_on_the_results": {"notes": ["Within 1.5 eV of the Fermi level the density of states, per eV and atom and averaged over about 0.1 eV, is highest (2.15) at −1.30 eV. It stays above half of that from −1.43 to −0.83 eV. Within 1.5 eV of the Fermi level it is lowest (0.23) at the upper end of that range.", "The rest of the states lies in shells that aren't named, such as most elements' outer s, or in no orbital, as between the atoms. At the Fermi level it is so large that the named shells are a poor description. Most metals' empty p shells aren't projected on, so their neighbours' counts and shares take in part of that weight.", "The remaining notes are on the crystal's structure and ground state.", "The crystal's relaxation moved far from the starting structure."]}, "run_times": {"this_property": ["Our DFT code, r²SCAN single point with density of states (8 atoms, 500 k-points, 2,916-point k-mesh for the density of states): 25 s on 16 vCPUs (Intel Xeon)."]}}